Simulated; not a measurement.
{"formula": "C9H24Cl2N2O", "space_group": "P-1", "property": "Bader charges", "method": {"name": "r²SCAN+rVV10, with Bader's analysis of the density", "program": "our DFT code", "known_error": "In our tests on over 100 crystals, our DFT code's and VASP's mean charges of an element differed by 0.01 e in the median, and by about 0.3 e at most, in perchlorates, where our DFT code's match a calculation with all the electrons."}, "notes": ["Sites are numbered by element in the order of the structure's list, and are given only where an element's atoms differ by 0.05 e or more.", "A Bader charge is not an oxidation state: in a salt it's usually smaller, and in an alloy it also counts how the atoms share the space.", "Our own script averages the atoms' charges, and gives any maximum of the density on a bond between two like atoms of a non-metal or metalloid to those atoms.", "The remaining notes are on the crystal's structure and ground state.", "In a crystal of molecules, the gap in r²SCAN+rVV10 was typically 35 to 45% narrower than by G₀W₀ in our tests."], "values": {"mean_charges_e": {"C": 0.17, "H": 0.14, "O": -1.18, "N": -1.12, "Cl": -0.77}, "charges_of_unlike_sites_e": {"C1": 0.26, "C2": -0.03, "C3": 0.31, "C4": 0.28, "C5": 0.55, "C6": -0.05, "C7": -0.02, "C8": -0.03, "C9": 0.31, "H1": 0.03, "H2": 0.03, "H3": 0.1, "H4": 0.09, "H5": 0.08, "H6": 0.48, "H7": 0.03, "H8": 0.47, "H9": 0.09, "H10": 0.02, "H11": 0.03, "H12": 0.02, "H13": 0.06, "H14": 0.07, "H15": 0.02, "H16": 0.6, "H17": 0.03, "H18": 0.02, "H19": 0.03, "H20": 0.03, "H21": 0.04, "H22": 0.04, "H23": 0.48, "H24": 0.48}, "mean_basin_volumes_Å3": {"C": 8.4, "H": 5.8, "O": 16.6, "N": 10.3, "Cl": 35.6}}, "structure": {"cell": {"a": 6.129, "b": 9.804, "c": 11.227, "alpha": 84.61, "beta": 87.54, "gamma": 83.34}, "sites": [["C", "2i", 0.0056, 0.279, 0.0204], ["C", "2i", 0.1192, 0.7945, 0.6458], ["C", "2i", 0.1792, 0.7568, 0.7756], ["C", "2i", 0.1947, 0.2907, 0.8227], ["C", "2i", 0.2282, 0.2852, 0.9561], ["C", "2i", 0.2608, 0.4357, 0.5751], ["C", "2i", 0.3284, 0.8532, 0.819], ["C", "2i", 0.336, 0.1753, 0.5832], ["C", "2i", 0.4039, 0.3077, 0.623], ["H", "2i", 0.0113, 0.7242, 0.6162], ["H", "2i", 0.0371, 0.8998, 0.6343], ["H", "2i", 0.0797, 0.7987, 0.0163], ["H", "2i", 0.0944, 0.6211, 0.9904], ["H", "2i", 0.0814, 0.3811, 0.7945], ["H", "2i", 0.1126, 0.1389, 0.1617], ["H", "2i", 0.0879, 0.431, 0.6013], ["H", "2i", 0.1291, 0.3052, 0.1855], ["H", "2i", 0.1259, 0.1989, 0.801], ["H", "2i", 0.1646, 0.1633, 0.6083], ["H", "2i", 0.2467, 0.9586, 0.8151], ["H", "2i", 0.2688, 0.7889, 0.5894], ["H", "2i", 0.2566, 0.6504, 0.7883], ["H", "2i", 0.2747, 0.4451, 0.4775], ["H", "2i", 0.3144, 0.5275, 0.6076], ["H", "2i", 0.3483, 0.4133, 0.0585], ["H", "2i", 0.3361, 0.1907, 0.984], ["H", "2i", 0.3786, 0.8231, 0.9105], ["H", "2i", 0.3518, 0.1792, 0.4857], ["H", "2i", 0.4763, 0.8524, 0.7615], ["H", "2i", 0.4406, 0.0853, 0.6212], ["H", "2i", 0.4246, 0.6833, 0.4049], ["H", "2i", 0.477, 0.3861, 0.7798], ["H", "2i", 0.4789, 0.7842, 0.2142], ["O", "2i", 0.3299, 0.4043, 0.9735], ["N", "2i", 0.0316, 0.2392, 0.1504], ["N", "2i", 0.4086, 0.3003, 0.7575], ["Cl", "2i", 0.2298, 0.9351, 0.1777], ["Cl", "2i", 0.3004, 0.4522, 0.2459]], "relaxed_in": "r²SCAN+rVV10", "starting_structure": "a measured one from the Crystallography Open Database"}, "ground_state": {"method": "r²SCAN+rVV10", "program": "our DFT code", "energy_above_hull_meV_per_atom": 89, "magnetic_order": "none"}, "notes_on_the_results": {"notes": ["The basins leave out 3% of the cell, where the density is under 0.001 electrons per bohr³.", "The remaining notes are on the crystal's structure and ground state.", "Its volume ends 5% smaller than in the measured structure from which it began. The calculation leaves out thermal and zero-point expansion."]}, "run_times": {"this_property": ["Our DFT code, r²SCAN+rVV10 single point with Bader charges (76 atoms, 60 k-points): 33 s on 16 vCPUs (AMD EPYC)."]}}